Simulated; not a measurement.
{"formula": "YRu4P2", "space_group": "P4_2/mnm", "property": "electric field gradients and quadrupole couplings", "method": {"name": "r²SCAN", "program": "dft", "known_error": "In our tests on 74 crystals, 83 quadrupole couplings of various elements lay typically 10% from the measured ones, and within 25% four times in five, though small ones can be far off."}, "notes": ["The gradients are for atoms at rest. Vzz is the tensor's principal value of largest size. A coupling is the size of eQVzz/h, for the isotope's tabulated quadrupole moment Q (Stone, IAEA, INDC(NDS)-0833, 2021)."], "caution": "Some of these results are doubtful; see the notes after them.", "structure": {"cell": {"a": 7.444, "c": 3.758}, "sites": [["Y", "2a", 0, 0, 0], ["Ru", "8i", 0.1642, 0.5727, 0], ["P", "4f", 0.2749, 0.2749, 0]], "relaxed_in": "r²SCAN", "starting_structure": "a calculated one from the Alexandria database"}, "values": {"sites": {"Y": {"Vzz_1e21_V_per_m2": -5.51, "asymmetry": 0.83}, "Ru": {"Vzz_1e21_V_per_m2": -3.94, "asymmetry": 0.29, "Vzz_axis": "at right angles to c", "isotope": "101Ru", "quadrupole_coupling_size_MHz": 43.8, "highest_NQR_line_MHz": 12.9}, "P": {"Vzz_1e21_V_per_m2": 1.21, "asymmetry": 0.86}}}, "ground_state": {"method": "r²SCAN", "program": "dft", "energy_above_hull_meV_per_atom": 79, "magnetic_order": "none"}, "notes_on_the_results": {"notes": ["By Löwdin's projections, Ru's d orbitals hold 7.36 electrons, and dxy + dx²−y² − (dxz + dyz)/2 − dz² is −0.01, with z along the axis of Vzz. These counts move charge from anions to cations, so they compare only between sites with like neighbours, and to about 0.03 electron. A positive imbalance makes Vzz more positive, but uneven p orbitals, which aren't counted, often outweigh it.", "At Y and P, a coarser mesh of k-points may change the gradient by up to a quarter, or by 0.04 × 10²¹ V/m² where it is small.", "Where the asymmetry is near 1, Vzz's sign and axis say little."]}, "run_times": {"this_property": ["r²SCAN single point with electric field gradients (14 atoms, 882 k-points): 9 s on 16 vCPUs (AMD EPYC).", "r²SCAN single point with electric field gradients (14 atoms, 448 k-points): 44 s on 4 vCPUs (Intel Xeon).", "r²SCAN single point (14 atoms, 448 k-points): 60 s on 4 vCPUs (Intel Xeon).", "Together these used 9.3 vCPU-minutes."]}}